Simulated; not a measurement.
{"formula": "CaBiRuO6", "space_group": "P-31c", "property": "magnetic ground state among collinear orders", "method": {"name": "r²SCAN", "program": "dft", "known_error": "On insulators without a U in our tests, it told rightly whether a magnet has a net moment or is an antiferromagnet in 124 of 135, missed measured ordered moments by 0.4 μB on average, and gave an order to 9 of 22 that really have none. Its competing phases and elements may have used one too. Put on one zero, their energies agreed within 0.13 meV per atom in nine of ten, but about one magnetic run in fifty ended in another state."}, "notes": ["The moments are spins alone, and a site's is that within a sphere whose radius is about 0.4 of its atom's shortest bond. That holds only a third to three quarters of a 4d or 5d ion's spin.", "The values with spin–orbit coupling rest on a further run, with no atom moved and the spins started along c. All the others leave it out.", "The magnetic orders were compared without spin–orbit coupling, which is strong on Ru, and can change which is lowest."], "caution": "Some of these results are doubtful; see the notes after them.", "values": {"magnetic_order": "antiferromagnetic", "kind_of_order_is_decided_in_this_method": true, "net_moment_μB_per_formula_unit": 0.0, "site_moments_μB": {"Ru": [1.44, -1.44], "O": [0.12, -0.12, 0.08, -0.08]}, "with_spin_orbit": {"sizes_of_spin_moments_μB": {"Ru": 1.44}}, "without_it_on_the_same_k_points": {"sizes_of_spin_moments_μB": {"Ru": 1.44}}, "list_of_orders": [{"order": "the ground state's order (spins opposed in 2/3 of the Ru–Ru pairs at 5.37 Å and 2/3 at 5.84 Å)", "energy_meV_per_magnetic_atom": -71}, {"order": "spins opposed in 2/3 of the Ru–Ru pairs at 5.37 Å and half at 5.84 Å", "energy_meV_per_magnetic_atom": -71}, {"order": "spins opposed in 2/3 of the Ru–Ru pairs at 5.37 Å and 1/3 at 5.84 Å", "energy_meV_per_magnetic_atom": -71}, {"order": "spins opposed in none of the Ru–Ru pairs at 5.37 Å and all at 5.84 Å", "energy_meV_per_magnetic_atom": -3.3}, {"order": "parallel spins", "energy_meV_per_magnetic_atom": 0}]}, "structure": {"cell": {"a": 5.375, "c": 9.853}, "sites": [["Ca", "2b", 0, 0, 0], ["Bi", "2c", "1/3", "2/3", 0.25], ["Ru", "2d", "2/3", "1/3", 0.25], ["O", "12i", 0.0256, 0.3763, 0.6392]], "relaxed_in": "r²SCAN", "starting_structure": "a calculated one from the Alexandria database"}, "ground_state": {"method": "r²SCAN", "program": "dft", "energy_above_hull_meV_per_atom": 30}, "notes_on_the_results": {"notes": ["By their coarse meshes of k-points, the list's energies can be several meV off.", "Spins are opposed in 2/3 of the Ru–Ru pairs at 5.37 Å and in 2/3 at 5.82 Å. The spins form alternating (110) layers, 2.7 Å apart.", "This is the lowest state found from seven collinear starts. The list's distances and energies, per Ru, are from rougher runs with fewer k-points, on the structure relaxed from parallel spins. With the two compared states relaxed and with the full k-points, this state lies 76 meV per Ru below parallel spins. The list leaves out further states, from −1.7 up.", "By our own fit to the orders' energies, the Ru–Ru pairs at 5.37 Å favour opposed spins, yet this order has 1/3 of them parallel. So a non-collinear order, which this search leaves out, is likely to be lower.", "Without a U, the gap in r²SCAN of a compound with moments on an open d shell can be several times too narrow."]}}